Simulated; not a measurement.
{"formula": "C12H14O2", "space_group": "P-1", "property": "refractive index and optical absorption", "method": {"name": "r²SCAN+rVV10 by independent particles, moved to HSE06's gap, without excitons, local fields, phonons or spin–orbit coupling", "program": "dft", "known_error": "In our tests on three crystals of molecules or rare-gas atoms the refractive index was 6 to 9% too high, partly because their relaxed cells are denser than the measured ones."}, "notes": ["Local fields, which are strong in a molecule or a molecular ion, would lower the index most along its bonds, and can halve the birefringence, though they hardly changed a carbonate's.", "The onsets rest on HSE06's gap, which is too narrow in such crystals, and leave out excitons, which lower a real edge and so take back much of that error, or reverse it. In our two tests, that gap lay 0.3 and 0.4 eV above the measured edge of absorption.", "Coordinates of k are in the reciprocal axes of the conventional cell.", "The remaining notes are on the crystal's structure and ground state.", "In a crystal of molecules, the gap in r²SCAN+rVV10 was typically 35 to 45% narrower than by G₀W₀ in our tests."], "structure": {"cell": {"a": 5.523, "b": 7.9, "c": 11.735, "alpha": 102.84, "beta": 101.51, "gamma": 98.99}, "sites": [["C", "2i", 0.0538, 0.0258, 0.3411], ["C", "2i", 0.0576, 0.2705, 0.0735], ["C", "2i", 0.0487, 0.2004, 0.3986], ["C", "2i", 0.1517, 0.7232, 0.6441], ["C", "2i", 0.1444, 0.0728, 0.7549], ["C", "2i", 0.1641, 0.6415, 0.9489], ["C", "2i", 0.3484, 0.8233, 0.7387], ["C", "2i", 0.3523, 0.0007, 0.7956], ["C", "2i", 0.3899, 0.7307, 0.044], ["C", "2i", 0.4288, 0.2336, 0.5507], ["C", "2i", 0.4249, 0.6253, 0.3372], ["C", "2i", 0.4295, 0.9009, 0.1091], ["H", "2i", -0.0321, 0.8063, 0.8612], ["H", "2i", 0.0793, 0.1821, -0.0077], ["H", "2i", 0.1512, 0.5868, 0.6006], ["H", "2i", 0.1386, 0.2085, 0.7969], ["H", "2i", 0.2105, 0.9666, 0.3713], ["H", "2i", 0.2283, 0.3737, 0.1126], ["H", "2i", 0.2644, 0.668, 0.2897], ["H", "2i", 0.2846, 0.9761, 0.09], ["H", "2i", 0.3481, 0.112, 0.5719], ["H", "2i", 0.3518, 0.5044, 0.3607], ["H", "2i", 0.5048, 0.7641, 0.7702], ["H", "2i", 0.4537, 0.4051, 0.7243], ["H", "2i", 0.4692, 0.3493, 0.9413], ["H", "2i", 0.4542, 0.7986, 0.5128], ["O", "2i", 0.1541, 0.4926, 0.885], ["O", "2i", 0.2258, 0.3052, 0.4952]], "relaxed_in": "r²SCAN+rVV10", "starting_structure": "a measured one from the Crystallography Open Database"}, "values": {"refractive_index_at_long_wavelengths": 1.83, "electronic_permittivity": 3.44, "refractive_index_at_589_nm": 1.94, "refractive_index_at_589_nm_by_polarisation": {"at 31° from c": 1.54, "at 38° from b": 1.82, "at 60° from c": 2.47}, "birefringence_at_long_wavelengths": 0.687, "birefringence_at_589_nm": 0.934, "abbe_number": 8.1, "onset_of_direct_absorption_at_1_per_μm_eV": 3.26, "onset_above_band_gap_eV": 0.1, "onset_of_direct_absorption_at_10_per_μm_eV": 3.31, "direct_absorption_at_589_nm_per_μm": 0, "efficiency_of_an_ideal_solar_cell_0.5_μm_thick_by_direct_absorption_percent": 2.4}, "ground_state": {"method": "r²SCAN+rVV10", "program": "dft", "energy_above_hull_meV_per_atom": 168, "magnetic_order": "none"}, "notes_on_the_results": {"notes": ["Every transition is moved up by 0.71 eV, which makes the least direct gap 3.26 eV, as in HSE06. The band gap in HSE06 is 3.16 eV, and without phonons nothing is absorbed between the two.", "The transition across r²SCAN+rVV10's least direct gap, at a point near k = (0.01, 0.38, −0.12), is weak: its Kane energy 2|p|²/m is 0.42 eV, as a mean over polarisations. The first transition at that point whose mean Kane energy is 1 eV or more lies 0.17 eV higher. But absorption is strong just above that gap, so the transition across the least direct gap doesn't describe the edge.", "Some polarisation reaches 1 per μm at 3.26 eV, and each has done so by 4.08 eV. But they don't all reach it at once until 4.61 eV.", "Up to 10 eV, the mean ε₂, smoothed by 0.1 eV, has peaks of 8.1 at 3.5 eV, 2.2 at 4.8 eV, 1.5 at 6.0 eV and 1.7 at 6.9 eV.", "The mean indices, the absorption, its onsets and the efficiency are from n and k averaged over the three principal polarisations, whose permittivities are the eigenvalues of the complex tensor. The electronic permittivity is the mean of those eigenvalues in the static limit, and so needn't be the mean index squared.", "Sunlight (AM1.5G) offers 1.2 mA/cm² above the band gap of 3.16 eV, of which a film 500 nm thick on a mirror, with no reflection at its front, absorbs 0.9 by direct transitions. With only the radiative loss of a perfect absorber with that gap, a film's efficiency would be 2.4%.", "At photon energies where a polarisation has a negative ε₁ and an ε₂ under 0.05, it reflects light and hardly absorbs it, so its k counts as zero in the absorption, the onsets and the efficiency.", "The remaining notes are on the crystal's structure and ground state.", "Its volume ends 9% smaller than in the measured structure from which it began. The calculation leaves out thermal and zero-point expansion."]}, "run_times": {"this_property": ["HSE06 single point with band energies (56 atoms, 24 k-points, bands at 5 k-points): 33 s on 32 vCPUs (Intel Xeon).", "r²SCAN+rVV10 single point with independent-particle optics (56 atoms, 40 k-points, 198 bands, k·p interpolation between the k-points): 40 s on 16 vCPUs (Intel Xeon).", "r²SCAN+rVV10 single point with independent-particle optics (56 atoms, 40 k-points, 1 k-point for the optics, 76 empty bands): 23 s on 16 vCPUs (AMD EPYC).", "Together these used 34 vCPU-minutes."]}}